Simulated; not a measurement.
{"formula": "Na2Sr(CO3)2", "space_group": "R-3", "property": "effective masses", "method": {"name": "r²SCAN without spin–orbit coupling or phonons, as the bare bands' conductivity masses, averaged over each edge's carriers at 300 K", "program": "The DFT code and BoltzTraP2 26.3.1", "known_error": "We have no test on bands as narrow as its holes', whose masses depend strongly on the functional, and whose real carriers often hop as small polarons, while in our tests the electrons' masses of 12 semiconductors were 8% off HSE06's."}, "notes": ["A carrier's mass is the harmonic mean over directions.", "The distance to the next band is the least at one k-point, among the states within 0.1 eV of the edge.", "Coordinates of k are in the reciprocal axes of the conventional cell.", "The remaining notes are on the crystal's structure and ground state.", "The gap in r²SCAN is typically 20 to 30% too narrow, by our tests."], "values": {"electron_mass_mₑ": 0.63, "electron_masses_by_direction_mₑ": {"in the ab plane": 0.64, "along c": 0.61}, "electron_density_of_states_mass_mₑ": 0.62, "effective_density_of_conduction_states_at_300_K_per_cm3": 1.2e+19, "conduction_bottom_at": "Γ", "distance_to_the_next_conduction_band_eV": 0.49, "hole_mass_mₑ": 6.7, "hole_masses_by_direction_mₑ": {"in the ab plane": 5.6, "along c": 11}, "hole_density_of_states_mass_mₑ": 13, "effective_density_of_valence_states_at_300_K_per_cm3": 1.2e+21, "valence_top_at": "zone-boundary point k = (0.5, 0, 0.5)", "distance_to_the_next_valence_band_eV": 0.01}, "structure": {"cell": {"a": 5.106, "c": 18.775}, "sites": [["Na", "6c", 0, 0, 0.1847], ["Sr", "3a", 0, 0, 0], ["C", "6c", 0, 0, 0.4232], ["O", "18f", 0.0327, 0.2673, 0.5768]], "relaxed_in": "r²SCAN", "starting_structure": "a calculated one, made by putting other elements into a structure from the Materials Project or the Crystallography Open Database and relaxing it with the learned potential PET-OMat"}, "ground_state": {"method": "r²SCAN", "program": "dft", "energy_above_hull_meV_per_atom": 37, "magnetic_order": "none"}, "run_times": {"this_property": ["r²SCAN single point with band energies, 2 runs (11 atoms, 81 k-points): 16 s (bands at 81 k-points) and 19 s (bands at 74 k-points) on 4 vCPUs (Intel Xeon).", "r²SCAN single point with band energies, 3 runs (11 atoms, 81 k-points): from 9 s (bands at 320 k-points) to 12 s (bands at 290 k-points) on 16 vCPUs (Intel Xeon), summing to 31 s.", "BoltzTraP2, band interpolation and Boltzmann transport (11 atoms, 3 bands, 405 irreducible k-points): 6 s on 4 vCPUs (AMD EPYC).", "Together these used 11 vCPU-minutes."]}}